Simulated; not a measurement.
{"property": "adsorption energy", "adsorbate": "Pt(MeCp)Me3", "adsorbate_name": "trimethyl(methylcyclopentadienyl)platinum", "adsorbate_formula": "C9H16Pt", "surface": "bare bixbyite In₂O₃(111)", "series": ["Adsorption of Pt(MeCp)Me3 on bare oxides, changing the oxide", "Adsorption of Pt(MeCp)Me3 on bixbyite In₂O₃(111), changing how the surface is ended"], "definition": "The energy of the slab with one adsorbate, less those of the relaxed clean slab and the free adsorbate, so that a negative one means binding. It has no zero-point, thermal or spin–orbit term.", "method": "Plane-wave PAW DFT in our DFT code, with a dipole correction and Gaussian smearing of 0.01 eV, extrapolated to none. r²SCAN+rVV10 relaxed the slabs at a cutoff of 570 eV with the Γ point. rev-vdW-DF2, RPBE-D3, HSE06-D3 and ωB97M-V are self-consistent single points on those structures, at 510 eV (570 for ωB97M-V). D3 is the dftd3 library's, with zero damping for RPBE and Becke–Johnson damping for HSE06. VASP 6.6.1 repeated the main single points at 600 eV, from two starts of the spins and with a free moment. The free adsorbate is in a box, at Γ, relaxed from a conformer that the learned potential OrbMol chose. Our DFT code's cutoffs are the middle of a smooth edge, and its single points have its search for lower electronic states. The slab's runs have no spin, and that with the adsorbate was tested for a magnetic state.", "slab": "The slab was cut from the bulk crystal, with 3 trilayers, of which the lowest is held. Its back is bare and relaxed. Its cell has 72 O and 48 In, and one adsorbate on one side, which is 0.56 per nm².", "search": "The learned potential PET-MAD with D3 and another learned potential proposed poses from 240 starts and 48 further moves. DFT took a few steps in 14 trials, and went on to relax 4. The search was for the whole molecule, and didn't look for its reactions, whose products may lie much lower. A further search with PET-MAD, from 80 more starts, let the molecule's ligands slip on its metal, and DFT's trials include its best whole poses. Starts were put in contact, so a barrier may lie between the gas and a structure here.", "known_errors": "Against 25 measured energies of small molecules on bare MgO, TiO₂ and ZnO, r²SCAN+rVV10 passed our check. It missed them by 0.12 eV on average (20% of their mean), always binding too strongly, and changes between like cases by 0.08 eV (23%). The other methods' errors in the energies were 9% in rev-vdW-DF2, 17% in RPBE-D3, 24% in HSE06-D3 and 19% in ωB97M-V. None of those adsorbates had Pt, so this case counts as unchecked. In 76 adsorptions of molecules on silicon and, less often, its oxide and nitride, mostly weak ones, the mean differences from our values corrected to CCSD(T) were 8% (0.05 eV) for r²SCAN+rVV10, 10% for rev-vdW-DF2, 12% for ωB97M-V, 15% for RPBE-D3 and 17% for HSE06-D3. In 70 random cases, two searches that were at least as thorough as this one differed by over 0.05 eV in five (by up to 1.2 eV, or about 50%), and in a sixth only one of them found a minimum with the molecule whole. So a lower structure is missed in a few per cent or more. In 25 cases, 1.3 to 2 times the area moved the energy by 0.02 eV on average (1%), and 0.19 at most. In 27 cases on nine crystalline faces, a slab half as thick again moved it by 0.01 eV on average (1%) and 0.08 at most, but on rutile TiO₂(110) the thickness moved it by up to 0.3 eV (12%).", "adsorption_energy_eV": {"r²SCAN+rVV10": -1.29, "rev-vdW-DF2": -0.99, "RPBE-D3": -0.96, "HSE06-D3": -1.32, "ωB97M-V": -1.29, "r²SCAN+rVV10 in VASP": -1.3}, "agreement": "The 5 functionals agree on the sign. They span 0.36 eV, or 28% of r²SCAN+rVV10's value.", "log10_of_the_desorption_rate_per_s": {"about": "Only an estimate, which takes the binding energy for the barrier. Its prefactor of 1e16 per second is assumed, and could be off by two or three powers of ten. Each 0.1 eV of error in the energy is about another, and r²SCAN+rVV10 mostly binds too strongly, so the true rate is probably higher, and may lie outside the range. A reaction may come first.", "150 °C": {"r²SCAN+rVV10": 1, "range_over_the_functionals": [0, 5]}, "300 °C": {"r²SCAN+rVV10": 5, "range_over_the_functionals": [4, 8]}}, "in_r²SCAN+rVV10": {"geometry": {"about": "A bond here is a distance within 0.4 Å of the sum of two covalent radii, or 0.3 Å with H.", "binding": "No atom of it is within bonding distance of the surface, and it has no ordinary hydrogen bond.", "pair_that_comes_nearest_to_a_bond_ang": {"adsorbate C to surface In": 2.91}, "height_of_its_lowest_C_over_the_outermost_O_ang": 1.48, "its_most_changed_bonds_free_and_adsorbed_ang": {"Pt–C": [[2.332, 2.387], [2.349, 2.404], [2.327, 2.376], [2.06, 2.047]]}, "largest_move_in_the_slab_but_for_H_ang": {"O": 0.1}, "shortest_distance_to_its_periodic_images_ang": 8.88}, "parts_of_the_energy_eV": {"straining_the_slab": 0.08, "straining_the_adsorbate": 0.07, "joining_the_two_in_those_shapes": -1.44}, "rVV10's_term_within_the_whole_eV": -0.58, "bader_charges_e": {"net_on_the_adsorbate's_atoms": 0.09}, "dipole_of_the_free_adsorbate_debye": 1.8, "shift_of_the_vacuum_level_on_adsorption_eV": -0.5, "other_relaxed_structures": [{"binding": "No atom of it is within bonding distance of the surface, and it has no ordinary hydrogen bond.", "energy_from_the_same_zero_eV": -1.23}, {"binding": "1 of its C is bonded to 1 O of the surface.", "closest_bonds": ["adsorbate C (which had bonds to 2 C, 1 H and 1 Pt) to surface O (which had bonds to 3 In), 1.46 Å"], "energy_from_the_same_zero_eV": -0.55}], "structure": {"about": "In Å, from the slab's nearest atom, with z along the outward normal.", "cell_ang": [[14.324, 0.0, 0.0], [-7.162, 12.405, 0.0], [0.0, 0.0, 29.0]], "adsorbate": ["Pt 2.23 -2.91 3.59", "C 3.24 -2.28 1.53", "C 3.43 -3.70 1.66", "C 4.74 -4.40 1.79", "C 2.14 -4.31 1.65", "C 1.15 -3.26 1.55", "C 1.83 -2.02 1.48", "H 4.02 -1.53 1.55", "H 4.62 -5.47 1.62", "H 5.19 -4.25 2.77", "H 5.46 -4.00 1.07", "H 1.95 -5.36 1.77", "H 0.08 -3.40 1.56", "H 1.36 -1.05 1.39", "C 1.95 -1.19 4.67", "H 2.79 -0.53 4.47", "H 1.89 -1.40 5.74", "H 1.02 -0.73 4.34", "C 3.64 -3.41 4.99", "H 4.56 -2.90 4.72", "H 3.78 -4.49 4.95", "H 3.35 -3.12 6.00", "C 0.85 -3.73 4.87", "H 0.75 -4.78 4.61", "H 1.16 -3.64 5.91", "H -0.10 -3.22 4.73"], "nearest_atoms_of_the_slab": ["O 0.00 0.00 0.00", "O 3.53 -6.39 -0.52", "O 3.57 0.26 -0.51", "O -1.94 -3.04 -0.34", "In 5.13 -5.33 -1.36", "In 1.86 -5.25 -1.08", "In 3.68 -1.71 -1.29", "O 7.00 -4.40 -1.36", "In -0.23 -1.88 -0.97", "O 0.11 -6.38 -0.45", "O 3.56 -3.79 -1.47", "In 1.63 0.89 -1.12", "O 0.32 -3.87 -1.63", "O 1.62 -1.26 -1.85", "In -1.51 -5.03 -0.87", "O 5.81 -1.11 -1.31", "In 7.55 -2.26 -1.33"]}}, "orbital_levels_from_the_vacuum_eV": {"about": "A thin slab's edges differ from a thick crystal's, and may be those of either face. An empty level within 1.2 eV of the vacuum is left out.", "r²SCAN+rVV10": {"clean_slab_over_the_whole_zone": {"highest_filled": -6.5, "lowest_empty": -5.09}, "free_adsorbate": {"highest_filled": -5.28}, "with_the_adsorbate_on_the_mesh": {"highest_filled": -5.97, "lowest_empty": -4.57, "shares_of_those_on_the_adsorbate": [0.84, 0.02]}}, "HSE06": {"clean_slab_over_the_whole_zone": {"highest_filled": -7.18, "lowest_empty": -4.79}, "free_adsorbate": {"highest_filled": -5.83}, "with_the_adsorbate_on_the_mesh": {"highest_filled": -6.5, "lowest_empty": -4.33, "shares_of_those_on_the_adsorbate": [0.91, 0.02]}}}, "runs_below": "They are those on the slab with its adsorbate, and any that ran out of memory. The references' had like inputs, and are left out with their warnings. The first steps were stopped after six on purpose, which our DFT code can call a failure.", "run_times": ["relaxations with a learned potential, and not DFT (146 atoms): 53 s on one shared H100.", "search for poses with the learned potential PET-MAD-S 1.6.0 and D3, 2 runs (146 atoms): 1,372 to 1,623 s each on 16 vCPUs (AMD EPYC, Intel Xeon).", "r²SCAN+rVV10 first steps from several poses in our DFT code, 4 runs (146 atoms): 424 to 885 s each on 8 vCPUs (AMD EPYC).", "r²SCAN+rVV10 relaxation in our DFT code, 5 runs (146 atoms): 255 to 1,055 s each on 8 vCPUs (AMD EPYC, Intel Xeon).", "r²SCAN+rVV10 single point in our DFT code, 3 runs (146 atoms): 148 to 568 s each on 16 vCPUs (AMD EPYC, Intel Xeon).", "rev-vdW-DF2 and RPBE single points in our DFT code (146 atoms): 73 s on 8 vCPUs (AMD EPYC).", "HSE06 single point in our DFT code (146 atoms): 699 s on 8 vCPUs (AMD EPYC).", "run in our DFT code that needed more memory: 387 s on 8 vCPUs (Intel Xeon).", "ωB97M-V single point in our DFT code (146 atoms): 1,316 s on 16 vCPUs (AMD EPYC)."]}